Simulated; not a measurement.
{"property": "core-level binding energies and their shifts (XPS)", "surface": "bare NiSi(010), in the setting Pnma, whose b is the shortest axis", "species": "N2H4 (hydrazine), adsorbed whole. 1 of its N is bonded to 1 Si of the surface.", "structure_from": "r²SCAN+rVV10 in our DFT code relaxed it, after a search with a learned potential. It's the lowest structure found in which the adsorbate stays whole, but the search also met a lower product of a reaction. In that functional it lies at -1.61 eV from the clean slab and the free adsorbate.", "series": ["Core levels after adsorption of N2H4 on bare silicides and aluminides, changing the compound"], "slab": "The slab was cut from the bulk crystal, with 5 atomic layers. The lowest 2 are held at the bulk's places. Here its cell has 40 Ni, 40 Si, 2 N and 4 H in all, on 1.13 nm², which makes 0.89 of the added species per nm². This five-layer slab takes a (1×2) distortion of up to 0.5 Å, which is calculated and not a measured one, and an adsorbate can change it. The clean face is metastable, as a rearranged form of a slab of 80 atoms lies about 0.1 eV lower in r²SCAN+rVV10.", "definition": "A binding energy is the energy that takes one electron out of that atom's core shell, with the other electrons relaxed and the nuclei held, as in the main line of an X-ray photoelectron spectrum (XPS). It counts from the Fermi level. For a shift from a gas, the clean face's work function is added. A shift is this line less the other, so that a positive one is a higher binding energy. Its initial-state part is the change in the depth of the shell's Kohn–Sham level without a hole, and its final-state part is the rest, which is negative where the hole is better screened. Satellites, multiplets and vibrations are left out.", "method": "Plane-wave PAW DFT in VASP 6.6.1, in r²SCAN, RPBE and PBEsol, all on that one structure, with a cutoff of 450 eV, real-space projectors, Gaussian smearing of 0.15 eV, a shifted 3×3 mesh, and the Coulomb kernel cut off across the vacuum. The PAW files are Ni, Si_GW, N_GW and H. Each energy is the difference of two self-consistent total energies, with and without the hole (ΔSCF). The hole is spherical and has no spin, and the rest of the core is frozen. The runs have no spin. The electron goes to the Fermi level. Our own classical correction, for a charge and its mirror image with the calculated dipole, takes out the repulsion of the hole's periodic images. Charges are Bader's, from critic2, and count the hole's own. They're only a rough guide to a shift, since a hole makes its atom's basin swell, and the border between two atoms of one element moves easily. So a species' gain of Bader electrons overstates what the hole draws from the slab, most of all where its atom is bonded to the surface. A bond here is a distance within about 0.4 Å of the sum of two covalent radii.", "scale": "The calculation gives only differences, so each functional is made to match one measured line of each element, which no shift depends on: N 1s at 405.52 eV in NH3 gas (as given by Jana and Herbert, 2023); Si 2p3/2 at 107.1 eV in SiH4 gas (our estimate from the 107.3 eV that Ozaki et al., 2016 give for Si 2p, which we take for the doublet's centre); Ni 2p3/2 at 852.8 eV from the Fermi level in NiAl (as given by Hsu et al., 1988).", "known_errors": "Our lab check was on faces of metals, clean and with atoms or small molecules. r²SCAN missed 19 measured shifts of the substrate's own top atoms by 0.07 eV on average, or 20% of their mean size (RPBE by 0.06 eV and PBEsol by 0.06 eV), and by 0.1 at most, and had the right sign in 15 of the 15 of 0.2 eV or more. It missed 34 binding energies by 0.20 eV on average, or 0.05% (RPBE by 0.26 eV and PBEsol by 0.27 eV), and by 0.7 at most. In a change of those from one species or surface to another it missed by 0.29 eV, or 23% of the changes' mean size. That met our own marks. It had no case like this one, with such a species on this sort of substrate, so these values' errors may be larger. The scale of Ni is set in a metallic crystal, and carries over to other materials less well. On such scales r²SCAN's binding energies of gases were off from measurements by -0.1 to +0.1 eV for Sn, -1.2 to -0.3 eV for Ti, -1.1 to -0.3 eV for Cr, +0.3 to +0.4 eV for Fe and +0.2 to +0.9 eV for Co (at most 0.3%), and no other element was tested. A distance between such a line and another element's has that error too, and shifts between like compounds should be surer. On the molecules by which we chose the PAW files, r²SCAN's shifts differed on average from those of all-electron PySCF, whose whole core relaxes, by 0.04 eV for N (1%; 8 molecules; 0.02 eV in the final-state part alone), 0.18 eV for Si (7%; 6 molecules; 0.11 eV in the final-state part alone) and 0.08 eV for Ni (8%; 3 molecules; 0.23 eV in the final-state part alone). In tests on Al, Cu or Ru, a line moved by 0.02 eV on average and 0.07 at most with the holes twice as far apart, at the same coverage (6 holes, in PBEsol); by 0.01 eV on average and 0.02 at most with a finer k-mesh (6 holes, in PBEsol); by 0.04 eV on average and 0.14 at most with a cutoff of 600 eV and exact projectors (6 holes, in r²SCAN). At the top of a tall species the holes' distance moved one by 0.11 eV. No thicker slab of a metal was tested. No shift of a surface species from a free molecule was checked against measurements, and such a one also has the error of the face's vacuum level. The lines are for this coverage, and include the field of the species in the other cells. In three PBEsol tests outside metals, a quarter of the coverage moved a line by 0.14 to 0.37 eV, or 14 to 27% of the species' change to the vacuum level. A line also depends on its structure: bonds 0.02 Å shorter moved one molecule's Hf 4f by 0.22 eV.", "substrate": {"about": "Its own lines are of a hole in a supercell of 96 atoms of the bulk crystal, at the slab's calculated lattice. The scales' crystals have lattices of their own, so even a pure metal's line can differ a little from the one that sets its scale.", "binding_energy_eV": {"Ni 2p3/2": {"r²SCAN": 853.74, "RPBE": 853.68, "PBEsol": 853.66}, "Si 2p3/2": {"r²SCAN": 99.57, "RPBE": 99.68, "PBEsol": 99.77}}, "clean_face's_work_function_eV": {"r²SCAN": 4.72, "RPBE": 4.54, "PBEsol": 4.73}, "work_function_with_the_species_in_r²SCAN_eV": 4.33}, "lines": [{"line": "N 1s", "atom": "N1", "which_is": "N in N2H4, bonded to 2 H and N, and to Si of the surface", "atoms_like_it_with_itself": 1, "bond_lengths_ang": {"H": [1.02, 1.03], "N": [1.46], "surface Si": [1.94]}, "height_over_the_clean_face's_outermost_heavy_atom_ang": 1.8, "binding_energy_eV": {"r²SCAN": 401.53, "RPBE": 401.47, "PBEsol": 401.46}, "shifts": [{"from": "free N2H4's N bonded to 2 H and N", "eV": {"r²SCAN": 0.29, "RPBE": 0.08, "PBEsol": 0.19}, "initial-state_part_in_r²SCAN_eV": 3.72, "final-state_part_in_r²SCAN_eV": -3.43}], "in_r²SCAN": {"bader_charge_without_and_with_the_hole_e": [-1.09, -1.14], "species'_gain_of_bader_electrons_with_the_hole": 0.45, "correction_for_the_hole's_images_already_included_eV": -0.01}}, {"line": "N 1s", "atom": "N2", "which_is": "N in N2H4, bonded to 2 H and N", "atoms_like_it_with_itself": 1, "bond_lengths_ang": {"H": [1.02, 1.03], "N": [1.46]}, "height_over_the_clean_face's_outermost_heavy_atom_ang": 2.5, "binding_energy_eV": {"r²SCAN": 400.09, "RPBE": 400.02, "PBEsol": 399.98}, "shifts": [{"from": "free N2H4's N bonded to 2 H and N", "eV": {"r²SCAN": -1.15, "RPBE": -1.37, "PBEsol": -1.29}, "initial-state_part_in_r²SCAN_eV": 1.99, "final-state_part_in_r²SCAN_eV": -3.14}], "in_r²SCAN": {"bader_charge_without_and_with_the_hole_e": [-0.77, -0.94], "species'_gain_of_bader_electrons_with_the_hole": 0.51, "correction_for_the_hole's_images_already_included_eV": -0.02}}, {"line": "Si 2p3/2", "atom": "Si3", "which_is": "surface Si bonded to 4 Ni and Si, and to N of the species", "atoms_like_it_with_itself": 1, "bond_lengths_ang": {"Ni": [2.24, 2.33, 2.36, 2.41], "Si": [2.45], "species N": [1.94]}, "height_over_the_clean_face's_outermost_heavy_atom_ang": 0.0, "binding_energy_eV": {"r²SCAN": 99.8, "RPBE": 99.87, "PBEsol": 99.96}, "shifts": [{"from": "the substrate's own line", "eV": {"r²SCAN": 0.24, "RPBE": 0.19, "PBEsol": 0.19}, "initial-state_part_in_r²SCAN_eV": 0.14, "final-state_part_in_r²SCAN_eV": 0.1}], "in_r²SCAN": {"bader_charge_without_and_with_the_hole_e": [0.73, -0.02], "correction_for_the_hole's_images_already_included_eV": 0.0}}], "agreement_of_the_functionals": {"shifts_whose_sign_they_agree_on": 2, "shifts_whose_sign_they_disagree_on": 0, "other_shifts_within_0.1_eV_of_zero_in_one_or_more": 1, "their_mean_span": "0.16 eV, or 29% of the shifts' mean size"}, "clean_face's_top_atoms'_binding_energies_in_r²SCAN_eV": ["Si bonded to 4 Ni and Si, 0.0 Å deep: 98.99", "Si bonded to 5 Ni, 0.0 Å deep: 99.49", "Si bonded to 6 Ni and Si, 1.7 Å deep: 99.35"], "structure": {"about": "In Å, with z along the outward normal. The atoms with lines are numbered, and the rest of the species and the slab's nearest atoms follow.", "cell_ang": [[10.179, 0.0, 0.0], [0.0, 11.095, 0.0], [0.0, 0.0, 20.0]], "atoms": ["N1 0.00 0.00 0.00", "N2 1.15 0.52 0.73", "Si3 -0.38 0.73 -1.76", "H 1.96 0.09 0.27", "H 1.20 1.51 0.46", "H -0.81 0.13 0.60", "H 0.14 -1.01 -0.10", "Ni -2.08 2.19 -1.81", "Ni -1.95 -0.33 -3.11", "Ni 0.51 2.91 -1.90", "Ni 0.60 -0.93 -3.21", "Si 1.53 1.28 -3.20", "Si 2.20 -2.00 -1.72", "Ni 0.48 -3.39 -1.79", "Ni 3.03 2.16 -1.79", "Si -1.07 3.19 -3.48", "Si -0.34 0.21 -4.98", "Si 4.73 0.74 -1.73", "Si -3.58 1.30 -3.23", "Si -2.90 -1.95 -1.69"]}, "run_times": ["the ground state of a slab in VASP, in PBEsol and then RPBE and then r²SCAN (86 atoms): 1,546 s on 16 vCPUs (Intel Xeon).", "a core hole of a slab in VASP, in PBEsol and then RPBE and then r²SCAN, 3 runs (86 atoms): 1,191 to 1,926 s each on 16 vCPUs (AMD EPYC)."]}